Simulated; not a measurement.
{"formula": "La5Ni2Te", "space_group": "I4/mcm", "property": "Bader charges", "method": {"name": "r²SCAN, with Bader's analysis of the density", "program": "our DFT code", "known_error": "In our tests on over 100 crystals, our DFT code's and VASP's mean charges of an element differed by 0.01 e in the median, and by about 0.3 e at most, in perchlorates, where our DFT code's match a calculation with all the electrons."}, "notes": ["Sites are numbered by element in the order of the structure's list, and are given only where an element's atoms differ by 0.05 e or more.", "A Bader charge is not an oxidation state: in a salt it's usually smaller, and in an alloy it also counts how the atoms share the space.", "Our own script averages the atoms' charges, and gives any maximum of the density on a bond between two like atoms of a non-metal or metalloid to those atoms.", "Electrons between the atoms, as in an electride, count as an atom's unless the density has a maximum there.", "The values leave out spin–orbit coupling."], "caution": "The crystal's structure or ground state is in some doubt; see the notes after the results.", "structure": {"cell": {"a": 8.121, "c": 13.766}, "sites": [["La", "4c", 0, 0, 0], ["La", "16l", 0.147, 0.647, 0.1343], ["Ni", "8h", 0.3365, 0.8365, 0], ["Te", "4a", 0, 0, 0.25]], "relaxed_in": "r²SCAN", "starting_structure": "a calculated one from the Alexandria database"}, "values": {"mean_charges_e": {"La": 0.97, "Ni": -1.66, "Te": -1.51}, "charges_of_unlike_sites_e": {"La1": 1.01, "La2": 0.96}, "mean_basin_volumes_Å3": {"La": 26.9, "Ni": 26.1, "Te": 40.0}}, "ground_state": {"method": "r²SCAN", "program": "our DFT code", "energy_above_hull_meV_per_atom": 57, "magnetic_order": "none", "kind_of_order_is_decided_in_this_method": false}, "notes_on_the_results": {"notes": ["The remaining notes are on the crystal's structure and ground state.", "The magnetic order is undecided, since the lowest states are too close to rank with confidence."]}, "run_times": {"this_property": ["Our DFT code, r²SCAN single point with Bader charges (16 atoms, 200 k-points): 84 s on 4 vCPUs (Intel Xeon)."]}}